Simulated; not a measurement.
{"formula": "Ca3Al3NbSi2O14", "space_group": "P321", "property": "point defect", "of": {"defect": "Li on Ca's site"}, "method": {"name": "r²SCAN supercell at one k-point, searched from several starting structures in PBEsol, corrected for its size, and set against HSE06's band edges", "program": "VASP 6.6.1, with our DFT code for the band edges and the permittivity, and pydefect 0.10.1 for the correction", "known_error": "Twenty-four acceptors' levels were 0.26 eV from measured ones on average, and mostly too deep, and localised holes were up to 0.8 eV too deep; formation energies were 0.5 eV off for Schottky and Frenkel pairs, nearly all in halides, and a like calculation of neutral oxygen vacancies was 0.8 eV off."}, "notes": ["Charges from +3 to −1 were calculated, in a supercell of 69 atoms whose images lie 9.4 Å apart. There, at one mean-value k-point, away from Γ, VASP relaxed 16 defect structures with PBEsol, and then, with r²SCAN, the best at each charge that the defect held. A relaxation stops, often at its first step in the second functional, once it is predicted to gain under 4 meV more in the first or 8 meV in the second, and that gain is counted. One that runs out of steps may have up to 50 meV left. The size correction (after Kumagai and Oba) uses a static permittivity of 14.0 to 17.0 by axis.", "Its structure at a charge of +1 isn't described here, and may differ by bonds that are broken or made. Only the nearest neighbours are listed, so longer bonds may be left out. In such a compound of Nb, HSE06's gap may be too wide as well as too narrow, and the levels' depths err with it. The edges' error also passes into the formation energies of charged states, and of those with a shallow or localised carrier.", "The remaining notes are on the crystal's structure and ground state.", "In a wide-gap oxide of Ti, V, Nb, Ta, Mo or W, the gap in r²SCAN is typically 0 to 15% below the measured edge of absorption, by our tests."], "caution": "Some of these results are doubtful; see the notes after them.", "structure": {"cell": {"a": 8.011, "c": 4.911}, "sites": [["Ca", "3e", 0.4232, 0, 0], ["Al", "3f", 0.7435, 0, 0.5], ["Nb", "1a", 0, 0, 0], ["Si", "2d", "1/3", "2/3", 0.4558], ["O", "2d", "1/3", "2/3", 0.7812], ["O", "6g", 0.0905, 0.2269, 0.7579], ["O", "6g", 0.155, 0.6835, 0.3197]], "relaxed_in": "r²SCAN", "starting_structure": "a calculated one from the Materials Cloud three-dimensional crystals database, as copied in the data set Massive Atomic Diversity"}, "values": {"host_band_gap_eV": 5.59, "stable_charges": null, "transition_levels": [{"charges": "+2/+1", "above_valence_band_eV": null, "below_conduction_band_eV": null}, {"charges": "+1/0", "above_valence_band_eV": null, "below_conduction_band_eV": null}, {"charges": "0/-1", "above_valence_band_eV": 1.83, "below_conduction_band_eV": 3.76, "kind": "hole localised at the defect"}], "formation_energy_with_fermi_level_at_valence_band_top_eV": {"+2": 1.87, "+1": null, "0": 2.35, "-1": 4.18}, "formation_energy_with_fermi_level_in_mid_gap_eV": 1.38, "growth_for_these_energies": {"favours_the_defect": "most", "chemical_potentials_from_elements_at_0_K_eV": {"Li": -3.38, "Ca": -5.95}, "in_equilibrium_with": ["the phases into which the crystal would decompose, in its place", "O₂ gas at 1000 K and 1 bar", "solid Al₂O₃ from the Materials Project", "solid Ca₂Nb₂O₇ from the Materials Project", "solid LiAl₅O₈ from the Materials Project", "solid CaNb₂O₆ from the Materials Project"]}, "unpaired_electrons": {"+2": 1, "+1": 0, "0": 1, "-1": 0}, "capture_of_a_carrier": {"charge_before": 0, "captures": "electron", "zero_phonon_line_eV": 3.76, "relaxation_energy_eV": 1.4, "mean_phonon_energy_meV": 77, "huang_rhys_factor": 18.2, "classical_barrier_to_nonradiative_capture_eV": 0.99, "emission_peak_if_radiative_eV": 2.36, "emission_width_at_300_K_eV": 0.81}}, "ground_state": {"method": "r²SCAN", "program": "our DFT code", "energy_above_hull_meV_per_atom": 17, "magnetic_order": "none"}, "notes_on_the_results": {"notes": ["Aligned by the mean electrostatic potential, HSE06's valence-band top lies 0.77 eV below r²SCAN's, and its conduction-band bottom 0.39 eV above r²SCAN's, whose gap is 4.43 eV with the supercell's settings. Unless it is said below, a deep level stays put while those edges move, so its depth changes by that edge's shift.", "The charges' crossing (+2/−1) lies 0.77 eV above the valence-band top. At the level (0/−1) the hole is localised on a single O (one with 2 Ca and 1 Si neighbours). Its energy is taken from the orbital that it empties, in the distorted cell with that orbital filled, since r²SCAN would spread it out, and moves with the valence-band top from r²SCAN to HSE06.", "At a charge of −1, it has 4 O at 2.04 to 2.29 Å, where Ca had 8 O at 2.36 to 2.84 Å (of which 4 O are now 2.62 to 3.74 Å away), and lies 0.8 Å off the site. At a charge of +2, with one unpaired electron and 91% of the atoms' spin on two O, it has 6 O at 1.99 to 2.99 Å, where Ca had 8 O at 2.36 to 2.84 Å (of which 2 O are now 3.28 to 3.58 Å away), and lies 0.8 Å off the site, and 4 O atoms have moved 0.7 to 0.8 Å off their sites, and two O have formed a bond of 1.34 Å. At a charge of 0 the defect has the localised hole. 82% of its orbital is on one O. The O's bond to Si, of 1.59 Å, lengthens by 0.09 Å, and its 2 bonds to Ca, of 2.42 Å, lengthen by between 0.22 and 0.26 Å.", "These energies put the crystal 17 meV per atom above its competing phases of other formulas, which is within the functional's error, so it is taken as level with them, which narrows the chemical potentials' range or fixes them.", "At a charge of 0 the defect can capture an electron from the conduction-band bottom, which frees 3.76 eV. The atoms then move, by 3.0 amu^½ Å in mass-weighted distance, and give 1.40 eV to phonons, so the emission peaks at 2.36 eV. Of that relaxation, 0.49 eV is the correction for the cell's size, mostly for the ions' polarisation beyond it. The motion and its forces are only those within the cell. By the forces that set off that motion, the phonons' mean energy is 77 meV, and so the Huang–Rhys factor is 18. That makes the band 0.77 eV wide at half its height in the cold, and 0.81 eV at 300 K. The two states' parabolas cross 0.99 eV up, which is the classical barrier to capture without light. Any error in HSE06's gap passes into these energies. Stiff modes rule the phonons' mean energy, so the Huang–Rhys factor is a lower bound. The electron is taken from its band's edge, though by this method it first traps itself in this crystal, by 0.92 eV, which would lower the zero-phonon line by as much. In our tests in GaN, this method's emission peaks were 0.15 to 0.9 eV too low.", "The closed shell at a charge of +1 came out unstable beside a stable open one, from whose structure it wasn't started. So a lower form or spin of it may have been missed, and its energy and levels aren't settled. By this method a hole also traps itself in the perfect crystal, by 1.19 eV, so no more than the rest of its depth binds it to the defect.", "These numbers aren't settled, and are only for information. The charges that came out stable are +2, 0 and −1. With the Fermi level at the valence-band top, the formation energy came out at 3.14 eV at a charge of +1. Counted from the valence-band top, the runs put the level (+2/0) at 0.24 eV.", "O₂ is taken as no richer than at 1000 K and 1 bar, and all else is at 0 K. With the Fermi level less than 1.41 eV below the conduction-band bottom its energy is below zero, so it would form until it had pushed the Fermi level back."]}, "run_times": {"this_property": ["Our DFT code, r²SCAN single point (23 atoms, 36 k-points): 12 s on 4 vCPUs (AMD EPYC).", "Our DFT code, HSE06 single point with band energies (23 atoms, 36 k-points, bands at 5 k-points): 79 s on 16 vCPUs (AMD EPYC).", "Our DFT code, r²SCAN single point with band energies (23 atoms, 72 k-points, bands at 4 k-points): 16 s on 4 vCPUs (AMD EPYC).", "Our DFT code, r²SCAN DFPT Γ-point phonons, permittivity and Born charges with their ground state (23 atoms, 36 k-points, further k-points of its own for the field's response): 42 s on 16 vCPUs (AMD EPYC).", "pydefect, finite-size charge corrections, 32 runs: 2 to 4 s each on 4 vCPUs, summing to 83 s.", "Its runs, timed or not, include those on the perfect crystal, and any on an element, but not those behind its hull of competing phases."]}}